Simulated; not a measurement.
{"material": "amorphous Si₆₀Ca₄₀ oxynitride with 41% N", "family": "silicate glasses and oxynitrides", "design": {"base": "Si", "second": "Ca", "second_percent": 40, "third": null, "third_percent": 0, "fourth": null, "fourth_percent": 0, "nitrogen": 41}, "nominal_atomic_percent": {"Ca": 17.18, "N": 23.39, "O": 33.65, "Si": 25.78}, "method": "One cell of this glass, which learned potentials quenched from the melt and DFT then relaxed. One cell's values scatter about the glass's. Springs kept the hot anions from pairing. So fast a quench leaves more disorder than a real glass has, and the composition may really crystallise or unmix. VASP then calculated the cells in r²SCAN+rVV10 at one k-point, without spin. A cell counts as relaxed if no force is over 0.15 eV/Å. A learned potential proposes how the ions follow a strain or a field, and directions in which it slides are pinned. That can leave one cell's modulus a fifth too high. The moduli are Voigt's averages, an upper bound. Neighbours are counted within 1.32 times the cation's usual distance to its three nearest anions, and their means are over the cations. The mean bond length averages each kind of bond's median. The formation energy is from the elements' crystals and molecules, whose runs had their own cutoff and k-meshes, with no correction. The electrons' responses are plain r²SCAN's. The spectrum is of independent electrons on a finer mesh, with the empty bands raised by HSE06's shift. Tauc's line is fitted where α is 30,000 to 200,000 per cm, and no gap is given where it ends well below the cells' lowest transitions. The index is at 633 nm, from ε∞ in a finite field, with that spectrum's dispersion.", "check_against_measurements": {"summary": "Against measurements on dense films and bulk glasses of oxides and oxynitrides, this method's mean error, and its root-mean-square error in a change, were: density 1% low and 5% (45 cases); Young's modulus 18% low and 21% (29 cases); index 1% high and 3% (34 cases); dielectric constant κ 3% low and 37% (76 cases); Tauc gap 13% low and 23% (31 cases, and 1 with no value). Over amorphous materials of all sorts, they were 1% high and 2% for 50 bond lengths, and 1% high and 13% for 53 coordination numbers. No formation energy or thermal conductivity was compared.", "properties": {"density": {"bar": "met", "least_change_taken_as_resolved": "12%"}, "Young's modulus": {"bar": "missed, with an error in a change of 21% (23% among films), against a bar of 11% and 64% for predicting no change", "least_change_taken_as_resolved": "26%"}, "refractive index": {"bar": "missed, with an error in a change of 4.1% among films, against a bar of 3.5% and 19% for predicting no change", "least_change_taken_as_resolved": "7%"}, "dielectric constant κ": {"bar": "missed, with an error in a change of 37% (45% among films), against a bar of 15% and 90% for predicting no change", "least_change_taken_as_resolved": "57%"}, "Tauc gap": {"bar": "missed, with an error in a change of 23%, against a bar of 9% and 39% for predicting no change", "least_change_taken_as_resolved": "26%"}, "mean bond length": {"bar": "missed, with an error in a change of 2.7% among films, against a bar of 2% and 22% for predicting no change", "least_change_taken_as_resolved": "4%"}, "mean coordination number": {"bar": "missed, with an error in a change of 13% (15% among films), against a bar of 10% and 69% for predicting no change", "least_change_taken_as_resolved": "17%"}}}, "atoms_in_the_cell": {"Ca": 18, "N": 24, "O": 34, "Si": 26}, "density_g_per_cm3": 2.91, "youngs_modulus_gpa": 118.406, "mean_coordination": 4.955, "mean_bond_length_angstrom": 2.083, "formation_energy_ev_per_atom": -2.38, "bulk_modulus_gpa": 85.445, "shear_modulus_gpa": 46.652, "failures": [], "structure_from_the_learned_potential": {"cubic_cell_side_angstrom": 11.015, "positions_angstrom": {"Ca": [[4.056, 8.671, 9.719], [6.636, 7.066, 1.431], [6.749, 3.336, 0.201], [3.736, 3.536, 9.328], [9.692, 4.487, 5.759], [0.909, 1.832, 10.781], [3.355, 5.543, 6.16], [8.348, 1.36, 3.865], [0.991, 10.047, 1.975], [3.151, 9.236, 5.401], [6.228, 5.846, 9.17], [0.921, 5.41, 1.175], [6.596, 0.051, 10.643], [6.402, 6.852, 4.997], [6.504, 10.033, 7.371], [1.538, 2.691, 6.093], [8.74, 9.508, 2.616], [9.213, 1.515, 8.451]], "N": [[0.186, 0.222, 8.993], [2.587, 5.947, 10.686], [5.172, 4.562, 4.694], [9.861, 5.455, 8.316], [1.794, 4.629, 8.249], [7.959, 6.546, 3.268], [4.751, 10.94, 3.333], [3.082, 8.668, 2.654], [9.66, 4.797, 2.591], [7.917, 3.842, 4.453], [3.831, 2.925, 2.881], [3.554, 1.222, 9.864], [10.376, 7.717, 2.104], [8.734, 10.12, 9.329], [4.116, 5.838, 2.186], [2.479, 0.95, 1.427], [1.674, 7.321, 5.894], [10.34, 0.202, 0.531], [10.882, 0.642, 6.139], [8.275, 8.25, 0.331], [10.65, 3.772, 10.063], [1.762, 1.287, 4.098], [4.418, 10.097, 0.544], [0.995, 3.212, 2.056]], "O": [[5.495, 9.191, 5.448], [10.249, 6.317, 10.86], [1.397, 9.564, 7.119], [6.806, 1.04, 8.276], [4.065, 7.065, 4.604], [6.609, 2.651, 6.297], [7.822, 0.303, 1.685], [2.201, 0.931, 7.439], [5.202, 1.53, 1.129], [4.231, 10.274, 7.923], [8.209, 1.752, 10.601], [8.1, 7.432, 8.727], [5.868, 8.853, 2.762], [10.903, 8.843, 10.649], [4.858, 4.465, 10.975], [10.389, 2.499, 4.211], [6.321, 9.046, 9.428], [1.778, 6.407, 3.312], [10.373, 10.908, 3.506], [10.685, 3.135, 7.349], [10.332, 7.923, 7.321], [1.717, 7.466, 8.602], [6.026, 3.584, 8.736], [1.221, 4.749, 5.253], [4.408, 1.978, 7.488], [6.451, 4.47, 2.265], [7.482, 10.369, 4.372], [6.135, 2.075, 3.792], [5.086, 7.002, 10.893], [8.173, 6.431, 6.402], [3.998, 6.113, 8.311], [10.425, 6.508, 4.542], [7.984, 5.032, 10.46], [9.291, 2.368, 1.91]], "Si": [[0.171, 0.894, 4.506], [2.458, 6.034, 8.995], [3.791, 0.677, 0.427], [9.912, 7.797, 0.468], [5.978, 9.937, 4.084], [10.28, 10.312, 10.067], [1.016, 6.279, 4.777], [7.931, 4.821, 3.108], [7.907, 8.731, 9.754], [10.471, 3.242, 2.691], [9.669, 6.529, 3.068], [4.754, 4.429, 3.023], [6.374, 3.377, 4.865], [0.752, 0.055, 7.426], [6.002, 2.322, 7.755], [4.086, 5.815, 0.407], [4.924, 1.565, 2.801], [4.381, 9.623, 2.163], [0.136, 4.227, 8.466], [9.536, 5.077, 10.022], [2.195, 2.129, 2.661], [3.608, 0.706, 8.259], [9.149, 6.831, 7.617], [8.984, 1.111, 0.87], [3.304, 7.074, 3.17], [0.947, 7.994, 7.233]]}}, "structure_relaxed_by_dft": {"cubic_cell_side_angstrom": 10.999, "positions_angstrom": {"Ca": [[4.067, 8.66, 9.678], [6.632, 7.028, 1.411], [6.757, 3.331, 0.203], [3.743, 3.545, 9.331], [9.672, 4.46, 5.773], [0.924, 1.85, 10.78], [3.35, 5.514, 6.16], [8.33, 1.355, 3.834], [0.975, 10.035, 1.995], [3.136, 9.228, 5.371], [6.233, 5.849, 9.155], [0.91, 5.401, 1.175], [6.598, 0.049, 10.621], [6.378, 6.854, 4.996], [6.487, 10.018, 7.346], [1.53, 2.684, 6.092], [8.698, 9.484, 2.615], [9.195, 1.479, 8.423]], "N": [[0.208, 0.229, 8.989], [2.577, 5.863, 10.662], [5.164, 4.55, 4.686], [9.84, 5.435, 8.305], [1.795, 4.614, 8.208], [7.952, 6.552, 3.262], [4.744, 10.918, 3.31], [3.07, 8.652, 2.636], [9.656, 4.802, 2.588], [7.911, 3.832, 4.437], [3.826, 2.913, 2.862], [3.529, 1.234, 9.845], [10.375, 7.723, 2.11], [8.735, 10.115, 9.325], [4.1, 5.827, 2.185], [2.483, 0.943, 1.429], [1.676, 7.314, 5.884], [10.343, 0.222, 0.536], [10.866, 0.644, 6.136], [8.266, 8.246, 0.339], [10.653, 3.785, 10.067], [1.755, 1.265, 4.088], [4.414, 10.077, 0.521], [0.996, 3.204, 2.054]], "O": [[5.472, 9.177, 5.437], [10.245, 6.321, 10.848], [1.401, 9.547, 7.117], [6.766, 1.028, 8.281], [4.049, 7.051, 4.599], [6.622, 2.642, 6.289], [7.815, 0.31, 1.68], [2.202, 0.93, 7.413], [5.198, 1.522, 1.114], [4.236, 10.273, 7.907], [8.207, 1.75, 10.569], [8.102, 7.415, 8.729], [5.86, 8.827, 2.75], [10.895, 8.845, 10.65], [4.881, 4.466, 10.966], [10.372, 2.489, 4.205], [6.32, 9.029, 9.402], [1.766, 6.389, 3.311], [10.332, 10.895, 3.501], [10.663, 3.111, 7.352], [10.314, 7.9, 7.296], [1.684, 7.441, 8.607], [6.029, 3.591, 8.727], [1.196, 4.733, 5.252], [4.397, 2.0, 7.475], [6.449, 4.475, 2.257], [7.462, 10.361, 4.372], [6.128, 2.069, 3.785], [5.059, 7.004, 10.881], [8.135, 6.411, 6.401], [3.988, 6.127, 8.301], [10.402, 6.501, 4.552], [7.975, 5.048, 10.47], [9.266, 2.386, 1.902]], "Si": [[0.161, 0.888, 4.502], [2.44, 6.012, 8.978], [3.784, 0.671, 0.416], [9.903, 7.797, 0.477], [5.957, 9.923, 4.073], [10.281, 10.31, 10.062], [1.008, 6.266, 4.777], [7.926, 4.824, 3.104], [7.908, 8.722, 9.74], [10.455, 3.244, 2.689], [9.663, 6.533, 3.07], [4.743, 4.419, 3.016], [6.368, 3.371, 4.857], [0.759, 0.052, 7.417], [5.997, 2.327, 7.744], [4.076, 5.8, 0.412], [4.917, 1.558, 2.789], [4.373, 9.6, 2.139], [0.139, 4.212, 8.461], [9.528, 5.078, 10.017], [2.194, 2.12, 2.659], [3.6, 0.719, 8.241], [9.131, 6.812, 7.605], [8.98, 1.123, 0.863], [3.291, 7.061, 3.162], [0.946, 7.979, 7.226]]}}, "run_times": ["melt and quench on the learned potential PET-MAD-S 1.6 (with VASP's single points, to correct its pressure), 6 runs (102 to 103 atoms): 4,153 to 19,185 s each on 4 vCPUs (AMD EPYC, Intel Xeon).", "r²SCAN+rVV10 relaxation in VASP, 6 runs (102 to 103 atoms): 255 to 511 s each on 16 vCPUs (AMD EPYC, Intel Xeon).", "r²SCAN response to a field in VASP, 4 runs (102 to 103 atoms): 1,104 to 1,558 s each on 16 vCPUs (AMD EPYC, Intel Xeon).", "r²SCAN+rVV10 force constants in VASP, 4 runs (102 to 103 atoms): 456 to 734 s each on 16 vCPUs (AMD EPYC, Intel Xeon).", "r²SCAN+rVV10 elastic constants in VASP, 6 runs (102 to 103 atoms): 678 to 1,160 s each on 16 vCPUs (AMD EPYC, Intel Xeon).", "HSE06 levels in VASP, 4 runs (102 to 103 atoms): 168 to 274 s each on 16 vCPUs (AMD EPYC).", "r²SCAN optical spectrum in VASP, 4 runs (102 to 103 atoms): 531 to 873 s each on 16 vCPUs (AMD EPYC, Intel Xeon)."]}